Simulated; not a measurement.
{"material": "amorphous Nb₂O₅", "defect": "Sb in place of Nb", "method": "These results are calculated by density functional theory, in the hybrid HSE06 unless a key names another functional. The film is modelled by 6 periodic cells, with no surface, which were chosen from 8 for a low energy and a wide gap. First the learned potential PET-MAD-S 1.6 quenched them from the melt at about 60 K/ps, with springs to keep hot anions from pairing. r²SCAN then aged each by keeping whichever of over 100 local disturbances lowered it, and r²SCAN+rVV10 relaxed it to zero stress. Plain r²SCAN then relaxed its atoms once more. Each site is a random Nb atom of a cell. The film only relaxes about the defect, and isn't melted or annealed with it, so an impurity that was there during growth may be bonded otherwise. Our plane-wave PAW DFT code relaxed each charge at fixed volume and spin, first in r²SCAN (500 eV) from distorted starts and from the neighbouring charges' structures, and then in HSE06 (450 eV) from the best of those, at Γ. Spin–orbit coupling and zero-point motion are left out. Charged cells have Kumagai and Oba's correction, and vertical levels that of Gake et al., both in our own code, with the film's dielectric constants from perturbation theory in r²SCAN, at Γ in one to three of its cells.", "known_error": "In our tests, mostly on vacancies, H and main-group guests in oxides and nitrides, a site's thermodynamic level in HSE06 moved by 0.05 eV in VASP at the same structures (root mean square), by 0.2 in a cell four times as large, and by 0.2 with 60% more starts, which moved a mean of six sites by 0.1. Most hardly moved, and a few by 1 eV or more. Those starts moved HSE06's vertical levels by 0.4 eV, and formation energies in both HSE06 and r²SCAN by 0.2, apart from two sites in Si₃N₄. Where we compared them, HSE06's gaps of such cells lay from about 1.5 eV under measured ones (SiO₂ and AlN) to about 1 over (Nb₂O₅), so whether a level near an edge is in a real film's gap isn't settled.", "check_against_measurements": "In HSE06, eleven vertical levels in amorphous oxides were 0.9 eV from measured absorption, photoemission and detrapping energies (root mean square), which misses our bar of 0.6, though an absorption also has the attraction that these leave out. The error in a change was 1.2 eV, against 2.1 for predicting none. HSE06's thermodynamic levels in two silicate glasses failed against redox potentials in melts: under 80% of pairs were in order, and changes were worse than predicting none. A melt compensates each charge and these cells don't, and the errors follow the defect's charge, by about 1 eV for each unit.", "warnings": ["Some of these results are doubtful; see the notes after them."], "definitions": "A level is the Fermi level at which two relaxed charges are equal in energy, whatever barrier lies between them. A vertical level keeps the atoms of its first charge, and has no attraction between electron and hole. Each method's edges are its own highest filled and lowest empty levels of the same cell with nothing added. They can be tail states, and they and the film's own traps can lie on the miscoordinated atoms that a fast quench leaves. U is the level at which a charge gains an electron less that at which it loses one. It is given only at sites where every carrier is on or beside the defect, and the spin on the Sb changes in both steps with no bond between anions made or broken, so its mean needn't be the difference of the mean levels. A carrier counts as spread if under about half of it lies in a sphere of 15 atoms' volume. So small a cell can't hold a shallow, hydrogen-like state. A state with no unpaired electron is spin-restricted. Each method has its own state of each charge, which is the lowest that it found, except that one with a spread carrier has to be 0.7 eV lower to count, and one with a carrier trapped elsewhere 0.5 eV. Charges that weren't tried can be lower, as the film itself can trap further carriers. A bond is any contact within 0.45 Å of the covalent radii's sum that no third atom bridges at over 80°. Formation energies have the Fermi level at the method's own valence edge, and exchange atoms with rhombohedral Sb and bcc Nb. They leave out what the glass itself gained, where undoing the defect shows a gain. If the Sb held all the change, its formal valence would be the charge plus 5. An atom's spin or share is that in its Voronoi cell.", "charges_tried": ["+1", "0", "−1", "−2"], "site": "5 of 6", "place_angstrom": [1.49, 6.69, 4.78], "bonds_of_the_Nb_that_was_there_in_r2scan": "O at 1.88, O at 1.95, O at 1.96, O at 2.00, O at 2.00, O at 2.09 Å", "the_host_cells_atoms_by_number_of_bonds_in_r2scan": {"Nb": {"4": 1, "5": 11, "6": 17, "7": 1}, "O": {"1": 2, "2": 53, "3": 20}}, "structure_before_relaxing_made_from_the_r2scan_host": {"lattice_angstrom": [[11.765, 0.346, 0.463], [0.338, 11.772, 0.193], [0.458, 0.195, 11.737]], "positions_angstrom": {"Nb1": [0.79, 10.2, 6.24], "Nb2": [12.47, 1.19, 11.89], "Nb3": [5.29, 5.58, -1.07], "Nb4": [4.36, 4.09, 1.73], "Nb5": [7.55, 4.98, 6.65], "Nb6": [2.2, 2.2, 2.09], "Nb7": [11.24, 4.15, 4.34], "Nb8": [8.35, 6.76, 0.3], "Nb9": [4.8, 3.25, 8.21], "Nb10": [9.08, 1.04, 11.5], "Nb11": [4.01, 11.77, 6.88], "Nb12": [5.08, 6.5, 4.51], "Nb13": [8.34, 4.84, 3.07], "Nb14": [8.82, 11.55, 6.56], "Nb15": [6.08, 11.18, 3.95], "Nb16": [5.52, 1.91, 11.16], "Nb17": [8.27, 1.8, 3.25], "Nb18": [3.33, 7.57, 1.54], "Nb19": [2.2, 5.88, 8.24], "Nb20": [0.61, 7.03, 11.44], "Nb21": [7.99, 2.19, 8.16], "Nb22": [2.38, 4.13, 10.76], "Nb23": [0.87, 10.51, 2.73], "Nb24": [4.65, 8.54, 8.69], "Nb25": [7.08, 8.17, 2.81], "Nb26": [10.36, 7.91, 3.52], "Nb27": [7.58, 8.54, 6.24], "Nb28": [1.49, 10.06, 9.87], "Nb29": [3.66, 10.77, 0.98], "O30": [5.0, 7.68, 2.79], "O31": [10.03, 5.67, 3.71], "O32": [2.4, 11.08, 11.59], "O33": [6.15, 8.44, 7.46], "O34": [8.79, 1.87, 9.79], "O35": [7.27, 10.56, 5.39], "O36": [6.18, 8.22, 4.78], "O37": [1.01, 4.97, 4.19], "O38": [5.41, 7.64, 10.11], "O39": [1.24, 6.86, 9.46], "O40": [8.56, 4.01, 7.96], "O41": [12.62, 10.05, 8.58], "O42": [7.14, 1.39, 11.82], "O43": [10.91, 3.61, 5.91], "O44": [2.01, 7.26, 0.27], "O45": [4.13, 2.13, 1.07], "O46": [5.83, 4.9, 9.09], "O47": [11.71, 11.99, 1.97], "O48": [2.35, 9.48, 2.19], "O49": [8.15, 4.3, 5.12], "O50": [5.01, 11.99, 11.35], "O51": [-0.39, 7.15, 4.54], "O52": [7.17, 3.37, 2.74], "O53": [10.77, 10.81, 6.53], "O54": [2.12, 0.3, 1.94], "O55": [8.61, 5.14, 1.19], "O56": [8.76, 0.69, 4.69], "O57": [9.37, 1.28, 7.24], "O58": [3.56, 5.47, 10.35], "O59": [3.63, 4.52, 7.63], "O60": [12.64, 12.24, 10.32], "O61": [10.8, 1.99, 11.67], "O62": [3.57, 7.28, 7.94], "O63": [3.97, 2.9, 10.03], "O64": [6.37, 3.26, 7.07], "O65": [7.06, 0.58, 7.3], "O66": [2.55, 4.09, 1.18], "O67": [3.44, 6.8, 5.23], "O68": [3.22, 9.37, 9.68], "O69": [2.2, 11.53, 6.79], "O70": [5.84, 5.68, 6.0], "O71": [1.29, 6.07, 6.66], "O72": [4.59, 11.41, 5.15], "O73": [4.83, 11.02, 2.43], "O74": [0.92, 5.17, 11.52], "O75": [8.89, 7.62, 2.11], "O76": [12.29, 9.37, 11.46], "O77": [0.57, 2.5, 2.91], "O78": [7.6, 6.19, 10.76], "O79": [6.26, 2.19, 9.37], "O80": [4.62, 9.24, 12.29], "O81": [9.64, 3.17, 3.31], "O82": [1.54, 4.19, 9.13], "O83": [4.03, 1.69, 7.37], "O84": [4.74, 5.02, 3.33], "O85": [11.38, 7.35, 1.97], "O86": [6.39, 1.06, 3.55], "O87": [2.25, 7.05, 3.0], "O88": [1.86, 2.34, 11.74], "O89": [3.43, 2.86, 3.23], "O90": [4.37, 5.96, 0.87], "O91": [8.67, 0.84, 1.8], "O92": [1.03, 11.16, 4.41], "O93": [6.87, 7.86, 0.9], "O94": [7.15, 10.0, 2.79], "O95": [8.67, 8.35, 4.41], "O96": [5.46, 3.9, 0.05], "O97": [7.09, 6.17, 3.48], "O98": [10.44, 7.38, 11.3], "O99": [9.7, 11.16, 11.33], "O100": [4.34, -1.3, 7.75], "O101": [11.19, 9.64, 3.36], "O102": [1.41, 8.65, 5.49], "O103": [8.65, 9.69, 7.24], "O104": [8.22, 6.78, 6.69], "Sb105": [1.49, 6.69, 4.78]}}, "gap_in_hse06_ev": 4.34, "gap_in_r2scan_ev": 3.25, "levels": [{"charges": "+1/0", "above_valence_edge_in_hse06_ev": 0.79, "below_conduction_edge_in_hse06_ev": 3.55, "above_valence_edge_in_r2scan_ev": 0.09, "notes_on_hse06": ["Here the spin changes on the atoms beside the Sb, and hardly on the Sb itself."]}, {"charges": "0/−1", "above_valence_edge_in_hse06_ev": 4.28, "below_conduction_edge_in_hse06_ev": 0.05, "above_valence_edge_in_r2scan_ev": 3.44}, {"charges": "−1/−2", "above_valence_edge_in_hse06_ev": 2.87, "below_conduction_edge_in_hse06_ev": 1.47, "above_valence_edge_in_r2scan_ev": 1.99}, {"charges": "0/−2", "above_valence_edge_in_hse06_ev": 3.58, "below_conduction_edge_in_hse06_ev": 0.76, "above_valence_edge_in_r2scan_ev": 2.71}], "vertical_levels": [{"from_charge": "+1", "to_charge": "0", "above_valence_edge_in_hse06_ev": 2.52, "below_conduction_edge_in_hse06_ev": 1.81}, {"from_charge": "−1", "to_charge": "0", "above_valence_edge_in_hse06_ev": 2.6, "below_conduction_edge_in_hse06_ev": 1.73}, {"from_charge": "−1", "to_charge": "−2", "above_valence_edge_in_hse06_ev": 4.32, "below_conduction_edge_in_hse06_ev": 0.01}, {"from_charge": "−2", "to_charge": "−1", "above_valence_edge_in_hse06_ev": 1.01, "below_conduction_edge_in_hse06_ev": 3.32}], "u_by_charge_in_hse06_ev": {"−1": -1.41}, "gained_by_the_glass_itself_in_hse06_ev": 0.03, "gained_by_the_glass_itself_in_r2scan_ev": 0.04, "states_in_hse06": [{"charge": "+1", "unpaired_electrons": 1, "carriers": "on or beside the defect", "lowest_of_the_charges_tried_at_fermi_levels": "below 0.79 eV", "formation_energy_in_r2scan_ev": 4.99, "correction_included_in_hse06_ev": -0.02, "bonds_of_the_added_Sb": "O at 1.91, O at 1.93, O at 1.94, O at 1.95, O at 1.98, O at 2.09 Å", "atoms_with_most_spin": [{"atom": "O87", "spin": 0.83, "from_the_added_atom_angstrom": 2.1, "bonds": "Sb at 2.09, Nb at 2.11 Å"}, {"atom": "O67", "spin": 0.13, "from_the_added_atom_angstrom": 1.9, "bonds": "Nb at 1.85, Sb at 1.95 Å"}], "other_minima": [{"uncorrected_energy_over_this_in_hse06_ev": -0.3, "unpaired_electrons": 1, "carriers": "some trapped elsewhere in the film"}, {"uncorrected_energy_over_this_in_hse06_ev": -0.25, "unpaired_electrons": 1, "carriers": "some trapped elsewhere in the film"}], "unpaired_electrons_tried_in_either_method": [1], "starts": {"HSE06": 5, "r²SCAN": 11}, "largest_force_ev_per_angstrom": 0.014, "relaxed_positions_of_atoms_that_moved_over_0.15_angstrom": {"Nb3": [5.31, 5.69, -1.29], "Nb4": [4.41, 4.34, 1.51], "Nb5": [7.45, 4.96, 6.77], "Nb6": [2.33, 2.2, 2.25], "Nb11": [3.86, 11.87, 6.77], "Nb16": [5.61, 2.11, 11.19], "Nb18": [3.41, 7.78, 1.46], "Nb24": [4.56, 8.62, 8.58], "O33": [6.05, 8.69, 7.36], "O38": [5.45, 7.7, 9.92], "O41": [12.74, 10.14, 8.55], "O42": [7.2, 1.53, 11.81], "O43": [11.06, 3.48, 5.78], "O44": [2.0, 7.26, 0.44], "O45": [4.28, 2.37, 1.27], "O46": [5.92, 5.01, 8.88], "O49": [8.14, 4.47, 5.21], "O50": [5.0, 12.23, 11.49], "O54": [2.06, 0.35, 1.74], "O66": [2.6, 4.14, 1.33], "O67": [3.34, 6.69, 5.05], "O69": [2.06, 11.69, 6.59], "O70": [5.74, 5.58, 5.92], "O77": [0.56, 2.63, 2.64], "O84": [4.68, 4.9, 3.24], "O88": [1.89, 2.37, 11.55], "O89": [3.06, 2.23, 3.78], "O90": [4.45, 6.1, 0.68], "O92": [0.98, 11.05, 4.31], "O96": [5.48, 3.99, -0.16], "O100": [4.0, -1.23, 7.68], "O104": [7.97, 6.81, 6.84], "Sb105": [1.4, 6.74, 4.94]}}, {"charge": "0", "unpaired_electrons": 0, "lowest_of_the_charges_tried_at_fermi_levels": "above 0.79 eV and below 3.58 eV", "formation_energy_in_r2scan_ev": 5.08, "bonds_of_the_added_Sb": "O at 1.93, O at 1.95, O at 1.95, O at 1.98, O at 1.99, O at 2.00 Å", "unpaired_electrons_tried_in_either_method": [0], "starts": {"HSE06": 1, "r²SCAN": 10}, "largest_force_ev_per_angstrom": 0.046, "relaxed_positions_of_atoms_that_moved_over_0.15_angstrom": {"Nb3": [5.29, 5.68, -1.22], "Nb4": [4.38, 4.31, 1.54], "Nb6": [2.32, 2.16, 2.24], "Nb7": [11.4, 4.18, 4.28], "Nb11": [3.9, 11.86, 6.8], "Nb16": [5.6, 2.07, 11.21], "Nb18": [3.25, 7.7, 1.6], "O33": [6.05, 8.65, 7.36], "O36": [6.17, 8.05, 4.76], "O38": [5.45, 7.69, 9.95], "O41": [12.76, 10.14, 8.52], "O42": [7.2, 1.55, 11.83], "O43": [11.08, 3.5, 5.78], "O45": [4.24, 2.33, 1.26], "O46": [5.88, 4.98, 8.97], "O47": [11.67, 11.85, 1.89], "O49": [8.2, 4.44, 5.18], "O50": [5.03, 12.17, 11.5], "O54": [1.99, 0.32, 1.7], "O66": [2.57, 4.1, 1.37], "O67": [3.41, 6.62, 5.18], "O69": [2.1, 11.68, 6.59], "O70": [5.8, 5.54, 5.92], "O77": [0.54, 2.61, 2.64], "O84": [4.68, 4.85, 3.28], "O88": [1.89, 2.36, 11.54], "O89": [3.04, 2.16, 3.78], "O90": [4.39, 6.06, 0.73], "O94": [7.02, 9.89, 2.79], "O96": [5.47, 3.96, -0.11], "O100": [4.04, -1.24, 7.72], "O104": [8.02, 6.8, 6.81]}}, {"charge": "−1", "unpaired_electrons": 1, "carriers": "on or beside the defect", "formation_energy_in_r2scan_ev": 8.52, "correction_included_in_hse06_ev": 0.03, "bonds_of_the_added_Sb": "O at 1.96, O at 2.01, O at 2.02, O at 2.08, O at 2.22, O at 2.25 Å", "atoms_with_most_spin": [{"atom": "Sb105", "spin": 0.32}], "other_minima": [{"uncorrected_energy_over_this_in_hse06_ev": -0.32, "unpaired_electrons": 1, "carriers": "some trapped elsewhere in the film"}, {"uncorrected_energy_over_this_in_hse06_ev": 0.2, "unpaired_electrons": 1}], "unpaired_electrons_tried_in_either_method": [1], "starts": {"HSE06": 3, "r²SCAN": 14}, "largest_force_ev_per_angstrom": 0.025, "relaxed_positions_of_atoms_that_moved_over_0.15_angstrom": {"Nb1": [0.74, 10.35, 6.25], "Nb2": [12.62, 1.16, 12.06], "Nb3": [5.27, 5.65, -1.23], "Nb4": [4.43, 4.27, 1.58], "Nb6": [2.35, 2.12, 2.24], "Nb7": [11.39, 4.07, 4.26], "Nb10": [9.22, 1.18, 11.55], "Nb16": [5.63, 2.07, 11.21], "Nb23": [0.83, 10.36, 2.72], "Nb26": [10.31, 7.74, 3.63], "O32": [2.49, 10.99, 11.51], "O33": [6.05, 8.61, 7.4], "O34": [8.89, 2.0, 9.84], "O41": [12.59, 10.31, 8.62], "O42": [7.24, 1.55, 11.83], "O43": [11.1, 3.31, 5.75], "O45": [4.3, 2.3, 1.32], "O47": [11.66, 11.72, 1.92], "O49": [8.24, 4.43, 5.14], "O50": [5.06, 12.17, 11.51], "O51": [-0.58, 7.05, 4.69], "O54": [1.96, 0.3, 1.67], "O55": [8.54, 4.94, 1.09], "O56": [8.64, 0.82, 4.77], "O60": [12.64, 12.27, 10.5], "O61": [10.96, 2.01, 11.85], "O66": [2.62, 4.08, 1.38], "O69": [2.13, 11.73, 6.65], "O70": [5.81, 5.53, 5.93], "O75": [8.82, 7.14, 2.24], "O77": [0.56, 2.56, 2.58], "O84": [4.66, 4.85, 3.31], "O87": [2.42, 6.9, 2.87], "O88": [1.97, 2.34, 11.59], "O89": [3.03, 2.11, 3.8], "O90": [4.45, 6.03, 0.73], "O93": [7.04, 7.88, 0.88], "O94": [7.04, 9.87, 2.8], "O96": [5.49, 3.94, -0.11], "O97": [6.99, 6.05, 3.48], "O99": [9.76, 11.32, 11.37], "O100": [4.08, -1.26, 7.73], "O101": [11.25, 9.45, 3.45], "O102": [1.4, 8.79, 5.7], "O104": [8.04, 6.81, 6.75]}}, {"charge": "−2", "unpaired_electrons": 0, "carriers": "on or beside the defect", "lowest_of_the_charges_tried_at_fermi_levels": "above 3.58 eV", "formation_energy_in_r2scan_ev": 10.51, "correction_included_in_hse06_ev": 0.11, "bonds_of_the_added_Sb": "O at 2.00, O at 2.00, O at 2.00, O at 2.40 Å", "other_minima": [{"uncorrected_energy_over_this_in_hse06_ev": 0.12, "unpaired_electrons": 0}], "unpaired_electrons_tried_in_either_method": [0, 2], "starts": {"HSE06": 2, "r²SCAN": 31}, "largest_force_ev_per_angstrom": 0.024, "relaxed_positions_of_atoms_that_moved_over_0.15_angstrom": {"Nb1": [0.6, 10.3, 6.37], "Nb2": [12.65, 1.15, 12.2], "Nb3": [5.33, 5.57, -1.23], "Nb4": [4.96, 4.1, 1.78], "Nb5": [7.21, 4.93, 6.37], "Nb6": [2.41, 2.21, 2.21], "Nb7": [11.2, 3.89, 4.12], "Nb10": [9.28, 1.25, 11.49], "Nb12": [4.84, 6.81, 4.29], "Nb13": [8.32, 5.09, 2.92], "Nb16": [5.65, 2.04, 11.2], "Nb17": [8.0, 1.97, 3.19], "Nb18": [3.6, 7.51, 1.41], "Nb19": [2.12, 5.69, 8.45], "Nb20": [0.69, 7.03, 11.6], "Nb22": [2.51, 4.13, 11.07], "Nb23": [0.94, 10.28, 2.82], "Nb24": [4.48, 8.46, 8.6], "Nb25": [7.22, 8.25, 2.78], "Nb26": [10.37, 7.68, 3.7], "Nb28": [1.37, 10.1, 9.96], "O30": [5.28, 7.94, 2.58], "O34": [8.96, 2.1, 9.78], "O36": [6.26, 8.31, 4.67], "O37": [0.73, 4.73, 4.28], "O39": [1.24, 6.77, 9.66], "O40": [8.43, 4.06, 7.71], "O41": [12.26, 10.38, 8.79], "O42": [7.28, 1.48, 11.7], "O43": [10.88, 2.95, 5.48], "O45": [4.53, 2.21, 1.39], "O46": [5.85, 4.94, 8.93], "O47": [11.74, 11.69, 2.07], "O49": [7.88, 4.28, 4.85], "O50": [5.06, 12.16, 11.53], "O51": [-0.64, 6.95, 4.83], "O52": [6.85, 3.55, 2.47], "O53": [10.6, 10.96, 6.44], "O54": [2.05, 0.33, 1.71], "O55": [8.42, 5.04, 1.01], "O56": [8.49, 0.96, 4.67], "O58": [3.68, 5.45, 10.44], "O59": [3.55, 4.39, 7.72], "O60": [12.64, 12.3, 10.62], "O61": [10.99, 2.02, 12.0], "O62": [3.46, 7.09, 8.0], "O64": [6.23, 3.23, 6.98], "O66": [2.92, 3.96, 1.28], "O67": [3.82, 7.63, 5.38], "O68": [3.0, 9.31, 9.5], "O70": [5.63, 5.67, 5.73], "O71": [1.05, 5.75, 6.98], "O74": [1.09, 5.17, 11.77], "O75": [8.87, 7.14, 2.24], "O77": [0.56, 2.56, 2.45], "O78": [7.6, 6.36, 10.62], "O80": [4.74, 9.31, 12.16], "O81": [9.39, 3.31, 3.05], "O82": [1.61, 4.12, 9.43], "O84": [4.6, 4.86, 3.35], "O86": [6.18, 1.12, 3.47], "O87": [3.14, 6.83, 3.02], "O88": [2.02, 2.31, 11.64], "O89": [3.04, 2.23, 3.79], "O90": [4.72, 5.97, 0.84], "O91": [8.51, 1.0, 1.82], "O92": [1.14, 10.96, 4.48], "O93": [7.27, 8.15, 0.8], "O96": [5.62, 3.9, -0.19], "O97": [6.9, 6.2, 3.36], "O98": [10.52, 7.29, 11.38], "O99": [9.86, 11.39, 11.32], "O101": [11.38, 9.35, 3.56], "O102": [1.03, 8.65, 6.04], "O104": [7.99, 6.73, 6.54], "Sb105": [1.29, 6.46, 5.12]}}], "notes_on_the_results": {"warnings": ["A later check found that this learned potential's quench tends to leave Nb₂O₅ too open. We haven't tested how that affects the defects."]}}